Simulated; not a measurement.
{"formula": "CsKMoSe4", "space_group": "P2_1/m", "property": "orbital make-up of the electronic states", "method": {"name": "r²SCAN+rVV10, with Löwdin's projections of the states", "program": "our DFT code", "known_error": "In our tests on 61 crystals, our DFT code and VASP agreed within 0.05 eV on a centre and 1 point on a share nine times in ten, but another choice of orbitals often changes a share by 10 to 60% of itself, and typically moves a centre by 0.1 eV, or by 0.3 for an early metal's d and 0.7 for a metal's p."}, "notes": ["Our DFT code projects the states on free atoms' orbitals, made orthogonal by Löwdin's method, and our own script averages over energy, so counts and shares are approximate.", "A shell's centre is the mean energy of the middle 80% of its filled states, over all its element's atoms, and its marks are the means around their 10% and 90% points. Its count includes its share of the bonds, so a formally empty shell has one too.", "Energies are from the valence-band top, and states are counted down to −17 eV. A shell may have gaps between its marks, so its centre is a mean and needn't be a level. Weight in a distant band can pull a mark far out, and the centre too.", "The shares of the highest filled and the lowest empty state are means over any states that are degenerate with them. Those within 0.3 eV can differ, since a flatter band nearby can outweigh that state.", "The rest of the states lies in shells that aren't named, such as most elements' outer s, or in no orbital, as between the atoms. Most metals' empty p shells aren't projected on, so their neighbours' counts and shares take in part of that weight.", "The empty d shell of Cs isn't projected on, so the other atoms' shares take in part of that weight.", "These states are calculated without spin–orbit coupling, which would split Cs 5p and Se 4p.", "The remaining notes are on the crystal's structure and ground state.", "The gap in r²SCAN+rVV10 is typically 20 to 30% too narrow, by our tests."], "structure": {"cell": {"a": 6.678, "b": 7.214, "c": 10.099, "beta": 107.34}, "sites": [["Cs", "2e", 0.2542, 0.25, 0.392], ["K", "2e", 0.6903, 0.25, 0.9859], ["Mo", "2e", 0.1221, 0.25, 0.7828], ["Se", "2e", 0.1978, 0.25, 0.0234], ["Se", "2e", 0.7643, 0.25, 0.675], ["Se", "4f", 0.271, 0.5078, 0.7147]], "relaxed_in": "r²SCAN+rVV10", "starting_structure": "a calculated one from the Alexandria database"}, "values": {"filled_shells": {"Cs 5p": {"electrons_per_atom": 6.0, "centre_eV": -7.83, "lower_mark_eV": -7.9, "upper_mark_eV": -7.7}, "K 3p": {"electrons_per_atom": 6.0, "centre_eV": -13.28, "lower_mark_eV": -13.4, "upper_mark_eV": -13.0}, "Mo 4d": {"electrons_per_atom": 5.0, "centre_eV": null, "lower_mark_eV": null, "upper_mark_eV": -2.4}, "Se 4p": {"electrons_per_atom": 4.6, "centre_eV": -1.87, "lower_mark_eV": -3.2, "upper_mark_eV": -0.5}}, "shares_within_0.3_eV_of_the_valence_band_top_percent": {"Se 4p": 97, "Mo 4d": 1, "the rest": 2}, "shares_within_0.3_eV_of_the_conduction_band_bottom_percent": {"Mo 4d": 53, "Se 4p": 40, "the rest": 7}, "shares_of_the_highest_filled_state_percent": {"Se 4p": 99, "the rest": 1}, "shares_of_the_lowest_empty_state_percent": {"Mo 4d": 55, "Se 4p": 36, "the rest": 8}}, "ground_state": {"method": "r²SCAN+rVV10", "program": "our DFT code", "energy_above_hull_meV_per_atom": 2, "magnetic_order": "none"}, "notes_on_the_results": {"notes": ["Part of Mo 4d lies far down, among the s bands, which pull its lower mark down to −6.5 eV, and can pull its centre too, which comes out at −2.91 eV, so neither is given as a value.", "The highest energy at which Cs 5p holds most of the states is −7.72 eV, and the next band begins 4.25 eV above that. The highest energy at which K 3p holds most of the states is −13.22 eV, and the next band begins 0.55 eV above that."]}, "run_times": {"this_property": ["Our DFT code, r²SCAN+rVV10 single point with density of states (14 atoms, 48 k-points, 432-point k-mesh for the density of states): 28 s on 16 vCPUs (AMD EPYC)."]}}